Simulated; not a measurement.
{"material": "amorphous Ho₀.₉Ga₀.₁O₁.₅ on 3C-SiC", "family": "amorphous insulators on silicon, germanium and other cubic channels", "design": {"channel": "3C-SiC", "host": "Ho", "guest": "Ga", "share": 0.1, "nitrogen": 0}, "what": "one cell of amorphous Ho₀.₉Ga₀.₁O₁.₅", "formula": "Ga4Ho36O60", "method": "Quenched from the melt with the learned potential PET-MAD, which also gave the vibrations, and relaxed with its cell in r²SCAN (our DFT code). The gap with vibrations is from one snapshot, so its difference from the gap at rest is noisy. A gap is at Γ. It passes over one filled level for every 20 anions, and up to as many empty ones that are spread over fewer than ten atoms. The optical permittivity is from r²SCAN in VASP.", "check_against_measurements": {"summary": "This method failed its check, against internal photoemission from one group on 12 channels and photoemission from seven groups on silicon. Between channels, a change in the insulator's conduction edge over the channel's valence edge was 0.68 eV off (root mean square), where 0.5 was allowed and predicting no change gives 0.70. A change of insulator was 0.69 eV off for electrons, against 0.64, and 0.87 for holes, against 0.92. Without silica, both were about twice as far off as predicting no change. Against internal photoemission, the conduction edges of insulators other than silica lay 0.5 eV too low on silicon, on average, and 0.5 eV too high on germanium. Barriers for holes were 0.7 eV too high on average, and Al₂O₃'s and HfO₂'s on silicon 0.9 to 2.3 eV too high. Nine of the alloy channels weren't compared, SiGe among them. The channel's gap, which the barrier for electrons subtracts, is unchecked, as are the density, the permittivity and the bonds.", "properties": {}}, "known_limit": "Where our DFT code holds a lanthanide's 4f shell in the core, it uses pslibrary's PAW files with an added f projector. That projector was set by agreement with VASP, so a repeat in VASP isn't wholly independent.", "caveats": ["The learned potential treated Ho as Y. DFT has Ho with its 4f shell in the core, so the edges leave out any 4f levels.", "By our own rule, a cell is partly crystallised if its cations' strongest Bragg peak is over half a perfect crystal's. Glassy ones have 0.15 to 0.4 of it, and some lie between.", "The hybrid's gaps of these glasses can miss those of real films by about 2 eV either way. Silica's is 9.9 eV against a measured 8.9 (Afanas'ev and Stesmans, 2000)."], "quench_ps": 13.8, "partly_crystallised": true, "density_g_cm3": 8.218, "optical_permittivity_zz": 3.757, "gap_ev": {"r2scan": 3.857, "hse06": 4.853, "dielectric_dependent_pbe0": 5.729, "dielectric_dependent_pbe0_with_vibrations": 5.452}, "cations": {"Ga": {"anions_around": 4.25, "median_bond_angstrom": 1.854}, "Ho": {"anions_around": 6.056, "median_bond_angstrom": 2.269}}, "largest_force_left_ev_angstrom": 0.023, "structure_from_learned_potential": {"lattice_angstrom": [[11.408, 0.0, 0.0], [0.0, 11.408, 0.0], [0.0, 0.0, 11.408]], "sites_fractional": [["Ho", 0.099, 0.531, 0.5446], ["Ho", 0.3824, 0.4381, 0.1172], ["O", 0.2191, 0.7305, 0.3767], ["Ga", 0.221, 0.0829, 0.5306], ["Ho", 0.6035, 0.6438, 0.1944], ["O", 0.2243, 0.5296, 0.0783], ["Ho", 0.7212, 0.1589, 0.3431], ["Ho", 0.5332, 0.9904, 0.0282], ["O", 0.2181, 0.4926, 0.3857], ["O", 0.4851, 0.4881, 0.2777], ["Ho", 0.1236, 0.3363, 0.3217], ["O", 0.1777, 0.6904, 0.6319], ["Ho", 0.8704, 0.7763, 0.2793], ["Ho", 0.2411, 0.1515, 0.0923], ["O", 0.5393, 0.3829, 0.0168], ["O", 0.7856, 0.6017, 0.2465], ["O", 0.4681, 0.9515, 0.2076], ["Ho", 0.3016, 0.8757, 0.2819], ["O", 0.7211, 0.6334, 0.0164], ["O", 0.5635, 0.1939, 0.2288], ["Ho", 0.6265, 0.3908, 0.5984], ["Ho", 0.5165, 0.0706, 0.5707], ["Ho", 0.8493, 0.4701, 0.3667], ["O", 0.7301, 0.5241, 0.5113], ["O", 0.9987, 0.709, 0.1518], ["O", 0.6917, 0.8202, 0.2324], ["O", 0.9954, 0.5644, 0.9251], ["O", 0.4743, 0.6122, 0.0553], ["Ho", 0.7731, 0.766, 0.8866], ["O", 0.3631, 0.1521, 0.476], ["Ho", 0.3432, 0.7191, 0.9668], ["O", 0.4143, 0.9269, 0.644], ["Ga", 0.3135, 0.6069, 0.7055], ["O", 0.9038, 0.0773, 0.6849], ["Ga", 0.8203, 0.999, 0.0608], ["Ho", 0.1671, 0.4474, 0.9064], ["Ho", 0.8823, 0.4406, 0.8178], ["Ho", 0.0887, 0.815, 0.5087], ["O", 0.0281, 0.3179, 0.8647], ["Ho", 0.8094, 0.9492, 0.5784], ["O", 0.6085, 0.2321, 0.4861], ["O", 0.6371, 0.9783, 0.4324], ["Ho", 0.5845, 0.5309, 0.8989], ["Ho", 0.0645, 0.7063, 0.7986], ["Ho", 0.0916, 0.8719, 0.0585], ["Ho", 0.0175, 0.0425, 0.3022], ["O", 0.1699, 0.9765, 0.4224], ["O", 0.7554, 0.3362, 0.2779], ["O", 0.9494, 0.8317, 0.9101], ["O", 0.8017, 0.3089, 0.6902], ["O", 0.0645, 0.205, 0.1916], ["O", 0.236, 0.4574, 0.6892], ["O", 0.8757, 0.0786, 0.9253], ["O", 0.442, 0.4088, 0.5128], ["O", 0.0088, 0.4666, 0.2284], ["O", 0.7416, 0.5803, 0.7819], ["O", 0.6204, 0.1549, 0.9491], ["Ho", 0.3893, 0.5926, 0.4189], ["Ho", 0.4597, 0.2514, 0.8889], ["O", 0.9283, 0.8972, 0.4179], ["O", 0.2451, 0.7716, 0.1294], ["Ho", 0.5178, 0.7843, 0.7026], ["O", 0.451, 0.636, 0.8123], ["O", 0.4594, 0.8665, 0.8897], ["O", 0.1856, 0.8584, 0.8781], ["O", 0.2962, 0.3186, 0.9736], ["Ho", 0.9672, 0.2194, 0.0218], ["Ho", 0.1467, 0.6179, 0.2289], ["O", 0.7071, 0.9101, 0.9922], ["O", 0.8948, 0.1369, 0.4325], ["O", 0.9316, 0.9351, 0.1624], ["O", 0.8282, 0.3716, 0.0012], ["O", 0.2293, 0.6201, 0.85], ["O", 0.9724, 0.5552, 0.6886], ["O", 0.9903, 0.3882, 0.4702], ["O", 0.3773, 0.0848, 0.9703], ["O", 0.4211, 0.6569, 0.592], ["O", 0.1068, 0.08, 0.9672], ["Ho", 0.9583, 0.2325, 0.5804], ["Ho", 0.6793, 0.2833, 0.1028], ["O", 0.7131, 0.7987, 0.68], ["O", 0.1795, 0.9918, 0.1888], ["O", 0.803, 0.1325, 0.1508], ["O", 0.1694, 0.0257, 0.6741], ["Ho", 0.3221, 0.3059, 0.6144], ["O", 0.5421, 0.3815, 0.7684], ["Ho", 0.4576, 0.2894, 0.3526], ["Ho", 0.0237, 0.9928, 0.8094], ["Ho", 0.7498, 0.1505, 0.7976], ["Ga", 0.5725, 0.8852, 0.3154], ["O", 0.4806, 0.748, 0.3333], ["O", 0.1512, 0.2329, 0.5237], ["O", 0.9589, 0.825, 0.6622], ["O", 0.6657, 0.0394, 0.6805], ["Ho", 0.8262, 0.6515, 0.6116], ["O", 0.3006, 0.2901, 0.2328], ["O", 0.9658, 0.6533, 0.4497], ["Ho", 0.3199, 0.9902, 0.8024], ["Ho", 0.8925, 0.548, 0.0884], ["O", 0.3991, 0.1671, 0.7223]]}, "structure_after_r2scan": {"lattice_angstrom": [[11.341, -0.451, 0.131], [-0.451, 11.534, 0.083], [0.131, 0.083, 11.105]], "sites_fractional": [["Ho", 0.1007, 0.5358, 0.5418], ["Ho", 0.3861, 0.4404, 0.116], ["O", 0.2067, 0.738, 0.3707], ["Ga", 0.2125, 0.0964, 0.5275], ["Ho", 0.6134, 0.6371, 0.1919], ["O", 0.2412, 0.5407, 0.0731], ["Ho", 0.7078, 0.1527, 0.3421], ["Ho", 0.5267, 0.9957, 0.0319], ["O", 0.2244, 0.5006, 0.3813], ["O", 0.4955, 0.483, 0.275], ["Ho", 0.122, 0.34, 0.3171], ["O", 0.1763, 0.6946, 0.6308], ["Ho", 0.8807, 0.7706, 0.2789], ["Ho", 0.234, 0.16, 0.0946], ["O", 0.5482, 0.3876, 0.0173], ["O", 0.791, 0.5959, 0.2406], ["O", 0.4787, 0.9403, 0.215], ["Ho", 0.2973, 0.8859, 0.283], ["O", 0.7329, 0.6297, 0.9955], ["O", 0.5516, 0.1954, 0.2315], ["Ho", 0.6426, 0.3913, 0.6126], ["Ho", 0.5078, 0.076, 0.5753], ["Ho", 0.8565, 0.4687, 0.3634], ["O", 0.7338, 0.5193, 0.5017], ["O", 0.0068, 0.7124, 0.1471], ["O", 0.7063, 0.8151, 0.2355], ["O", 0.0083, 0.5555, 0.9209], ["O", 0.4849, 0.6121, 0.0515], ["Ho", 0.7698, 0.7829, 0.8854], ["O", 0.3541, 0.1843, 0.4991], ["Ho", 0.3539, 0.7142, 0.9751], ["O", 0.3939, 0.9318, 0.6432], ["Ga", 0.3143, 0.624, 0.7007], ["O", 0.8932, 0.0626, 0.6848], ["Ga", 0.8153, 0.9911, 0.0734], ["Ho", 0.1724, 0.4538, 0.9011], ["Ho", 0.8861, 0.4271, 0.8147], ["Ho", 0.0872, 0.8102, 0.5087], ["O", 0.032, 0.3171, 0.8604], ["Ho", 0.8009, 0.9432, 0.5665], ["O", 0.6069, 0.2339, 0.4912], ["O", 0.6289, 0.9702, 0.4378], ["Ho", 0.5823, 0.5345, 0.8865], ["Ho", 0.0648, 0.7101, 0.8011], ["Ho", 0.0934, 0.881, 0.0586], ["Ho", 0.0253, 0.047, 0.3196], ["O", 0.1828, 0.9695, 0.4331], ["O", 0.7623, 0.3282, 0.2788], ["O", 0.945, 0.8328, 0.9196], ["O", 0.795, 0.2869, 0.6952], ["O", 0.0601, 0.2065, 0.1886], ["O", 0.2396, 0.4647, 0.6844], ["O", 0.8725, 0.0728, 0.9275], ["O", 0.462, 0.4204, 0.5177], ["O", 0.0126, 0.4712, 0.2229], ["O", 0.7304, 0.5241, 0.7535], ["O", 0.6197, 0.1597, 0.9498], ["Ho", 0.4047, 0.5811, 0.424], ["Ho", 0.4627, 0.2507, 0.9023], ["O", 0.9323, 0.8907, 0.4222], ["O", 0.2491, 0.7866, 0.123], ["Ho", 0.5184, 0.812, 0.7044], ["O", 0.4629, 0.6527, 0.8109], ["O", 0.4497, 0.8791, 0.8915], ["O", 0.1697, 0.8723, 0.8672], ["O", 0.2967, 0.3242, 0.9706], ["Ho", 0.9637, 0.2167, 0.0209], ["Ho", 0.1525, 0.6244, 0.2232], ["O", 0.6948, 0.9119, 0.9916], ["O", 0.8639, 0.1114, 0.4425], ["O", 0.9336, 0.9395, 0.1671], ["O", 0.8377, 0.3684, 0.0048], ["O", 0.2334, 0.6343, 0.8479], ["O", 0.9703, 0.5557, 0.6874], ["O", 0.9915, 0.3844, 0.4745], ["O", 0.3725, 0.0876, 0.9825], ["O", 0.4231, 0.68, 0.5854], ["O", 0.1026, 0.0816, 0.9709], ["Ho", 0.947, 0.2184, 0.5719], ["Ho", 0.6804, 0.284, 0.1036], ["O", 0.7134, 0.7829, 0.6868], ["O", 0.1796, 0.9988, 0.1971], ["O", 0.7842, 0.1255, 0.1509], ["O", 0.1689, 0.0725, 0.6867], ["Ho", 0.3574, 0.3251, 0.6478], ["O", 0.504, 0.3902, 0.7626], ["Ho", 0.4614, 0.2986, 0.3574], ["Ho", 0.0211, 0.9961, 0.8106], ["Ho", 0.7426, 0.1244, 0.7988], ["Ga", 0.5803, 0.8701, 0.3164], ["O", 0.4954, 0.7259, 0.3261], ["O", 0.1037, 0.1872, 0.4528], ["O", 0.9599, 0.8161, 0.6684], ["O", 0.645, 0.0075, 0.6857], ["Ho", 0.8263, 0.6435, 0.6135], ["O", 0.3004, 0.2964, 0.237], ["O", 0.9662, 0.648, 0.4468], ["Ho", 0.3153, 0.9977, 0.8063], ["Ho", 0.8976, 0.5492, 0.0808], ["O", 0.426, 0.1634, 0.7326]]}, "run_times": ["r²SCAN and HSE06 on the channel's crystal in our DFT code (8 atoms): 9 s on 16 vCPUs (AMD EPYC).", "melt, quench and vibrations of the glass with PET-MAD, 6 runs (100 atoms): 1,534 to 1,810 s each on 4 vCPUs (AMD EPYC).", "r²SCAN relaxation of the glass in our DFT code, 6 runs (100 atoms): 187 to 495 s each on 16 vCPUs (AMD EPYC, Intel Xeon).", "levels of the glass in our DFT code, once with HSE06 and twice with dielectric-dependent PBE0, 6 runs (100 atoms): 275 to 605 s each on 16 vCPUs (AMD EPYC, Intel Xeon).", "melt and quench of the insulator on the channel with PET-MAD, 10 runs (225 atoms): 624 to 1,471 s each on 16 vCPUs (AMD EPYC, Intel Xeon).", "r²SCAN relaxation of the stack in our DFT code, 10 runs (225 atoms): 90 to 294 s each on 16 vCPUs (AMD EPYC, Intel Xeon)."]}